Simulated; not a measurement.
{"formula": "La7FeBr12", "space_group": "R-3", "property": "magnetic ground state among collinear orders", "method": {"name": "r²SCAN+rVV10", "program": "dft", "known_error": "On insulators without a U in our tests, it told rightly whether a magnet has a net moment or is an antiferromagnet in 124 of 135, missed measured ordered moments by 0.4 μB on average, and gave an order to 9 of 22 that really have none. Its competing phases and elements may have used any of our builds. Put on one zero, their energies agreed within 0.13 meV per atom in nine of ten, but about one magnetic run in fifty ended in another state."}, "notes": ["The moments are spins alone, and a site's is that within a sphere whose radius is about 0.4 of its atom's shortest bond.", "A label such as La2 counts that element's sites, in the structure's order.", "Without a U, the gap in r²SCAN+rVV10 of a compound with moments on an open d shell can be several times too narrow."], "caution": "Some of these results are doubtful; see the notes after them.", "structure": {"cell": {"a": 15.275, "c": 10.163}, "sites": [["La", "3a", 0, 0, 0], ["La", "18f", 0.0427, 0.1626, 0.3378], ["Fe", "3b", 0, 0, 0.5], ["Br", "18f", 0.0257, 0.5881, 0.1627], ["Br", "18f", 0.0507, 0.1912, 0.8486]], "relaxed_in": "r²SCAN+rVV10", "starting_structure": "a calculated one from the Alexandria database"}, "values": {"magnetic_order": "antiferromagnetic", "kind_of_order_is_decided_in_this_method": false, "net_moment_μB_per_formula_unit": 0.0, "site_moments_μB": {"La2": [0.16, -0.16], "Fe": [1.3, -1.3]}, "list_of_orders": [{"order": "the ground state's order (spins opposed in 1/3 of the Fe–Fe pairs at 9.46 Å)", "energy_meV_per_magnetic_atom": -71}, {"order": "spins opposed in all of the Fe–Fe pairs at 9.46 Å", "energy_meV_per_magnetic_atom": -62}, {"order": "spins opposed in 2/3 of the Fe–Fe pairs at 9.46 Å", "energy_meV_per_magnetic_atom": -14.7}, {"order": "parallel spins on Fe", "energy_meV_per_magnetic_atom": 0}]}, "ground_state": {"method": "r²SCAN+rVV10", "program": "dft", "energy_above_hull_meV_per_atom": 44}, "notes_on_the_results": {"notes": ["By their coarse meshes of k-points, the list's energies can be several meV off.", "The magnetic order is undecided, since the states that were compared may fill their orbitals differently. The values are for the one that ends lowest. Spins are opposed in 1/3 of the Fe–Fe pairs at 9.45 Å and in all at 10.16 Å. The spins form alternating (101) layers, 8.1 Å apart. The pairs that Br bridges at over 140° are La–Br–La at 6.18 Å (178°), 1/3 opposed.", "This is the lowest state found from 13 collinear starts. The list's distances and energies, per Fe, are from rougher runs with fewer k-points, on the structure relaxed from parallel spins. With the two compared states relaxed and with the full k-points, this state lies 91 meV per Fe below the state whose large Fe spins are parallel. The list leaves out the state without moments, which lies at +400. In the list, the states at −14.7 and 0 are metals.", "The starting structure's symmetry leaves electrons in a partly filled degenerate level, which this order's lower symmetry splits. Parallel spins weren't found with it split alike, so the difference between the two isn't a coupling of spins alone."]}}